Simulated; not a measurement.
{"formula": "SrTiNi2", "space_group": "P4/mmm", "property": "relaxed structure and formation energy", "method": {"name": "r²SCAN", "program": "dft", "known_error": "On alloys and other crystals with few anions or none in our tests, it missed measured formation enthalpies by 0.05 eV per atom and volumes by 1.5% on average. Its competing phases and elements may have used any of our builds. Put on one zero, their energies agreed within 0.13 meV per atom in nine of ten, but about one magnetic run in fifty ended in another state."}, "notes": ["The hull is built from a list of measured and predicted phases of these elements, in the same method. Most of those were relaxed by a learned potential and then loosely by DFT, which in a few left the potential's cell as it was.", "In our tests the cohesive energies of 22 transition metals missed by 0.4 eV per atom on average, and a compound carries its elements' errors in proportion.", "The states at the Fermi level are averaged over about 0.1 eV.", "Our list of phases has no other structure of this formula, so none was compared."], "values": {"formation_energy_eV_per_atom": -0.057, "energy_above_hull_meV_per_atom": 276, "cohesive_energy_eV_per_atom": 4.0, "band_gap_eV": 0.0, "states_at_fermi_level_per_eV_per_atom": 0.68, "unenhanced_sommerfeld_coefficient_mJ_per_K2_per_mol_of_atoms": 1.61, "density_g_per_cm3": 5.97, "volume_Å3_per_atom": 17.59, "magnetic_order": "none", "dimensions_of_bonding": 3, "is_polar": false, "nearest_neighbours_Å": {"Ni–Ni": 2.48, "Ti–Ni": 2.55, "Sr–Sr": 3.15}, "neighbours": {"Sr": "4 Sr at 3.15 Å and 8 Ni at 3.21 Å", "Ti": "8 Ni at 2.55 Å and 4 Ti at 3.15 Å", "Ni": "5 Ni (1 at 2.48 and 4 at 3.15 Å), 4 Ti at 2.55 Å and 4 Sr at 3.21 Å"}, "shortest_distances_of_other_pairs_Å": {"Sr–Ti": 3.55}, "lowest_mixture_of_other_formulas": [{"formula": "TiNi3", "space_group": "P6_3/mmc", "share_of_atoms": 0.5, "formation_energy_eV_per_atom": -0.465, "structure_is_from": "the Materials Project"}, {"formula": "TiNi", "space_group": "Cmcm", "share_of_atoms": 0.25, "formation_energy_eV_per_atom": -0.4, "structure_is_from": "the Materials Project"}, {"formula": "Sr", "share_of_atoms": 0.25}], "energy_above_that_mixture_meV_per_atom": 276}, "structure": {"cell": {"a": 3.15, "c": 7.092}, "sites": [["Sr", "1a", 0, 0, 0], ["Ti", "1b", 0, 0, 0.5], ["Ni", "2h", 0.5, 0.5, 0.3253]], "relaxed_in": "r²SCAN", "before_relaxation": {"source": "a guess, made by putting other elements into a structure that a learned potential had relaxed, and scaling its cell", "space_group": "P4/mmm", "cell": {"a": 3.208, "c": 7.059}, "sites": [["Sr", "1a", 0, 0, 0], ["Ti", "1b", 0, 0, 0.5], ["Ni", "2h", 0.5, 0.5, 0.3019]]}}, "notes_on_the_results": {"notes": ["DFT reaches this structure both by itself and after a learned potential has taken the relaxation's first steps. No distortion of lower symmetry was looked for, except any that an order of spins or orbitals brings, so the crystal may be unstable against one.", "The formation energy is relative to fcc Sr (ferromagnetic in r²SCAN, unlike the real metal; the moments lower that metal by about 8 meV per Sr atom), ω-Ti (lower in r²SCAN than its usual form) and ferromagnetic fcc Ni.", "No lower state came from starting with parallel or opposed spins."]}, "run_times": {"relaxation_and_ground_state": ["The learned potential PET-OMat, first guess at the structure, which DFT may not use (4 atoms): 7 s on 4 vCPUs (AMD EPYC).", "r²SCAN single point, 17 runs: from 6 s (4 atoms, 432 k-points, light settings) to 20 s (8 atoms, 256 k-points, spin-polarised, light settings) on 4 vCPUs (AMD EPYC), summing to 3.0 min.", "r²SCAN relaxation, 2 runs (4 atoms): 8 s (196 k-points, 5 steps) and 11 s (576 k-points, 4 steps) on 4 vCPUs (AMD EPYC).", "r²SCAN relaxation (4 atoms, 2,904 k-points, 5 steps): 11 s on 16 vCPUs (AMD EPYC).", "r²SCAN single point with band energies (4 atoms, 600 k-points, bands at 288 k-points): 10 s on 4 vCPUs (AMD EPYC).", "Together these used 17 vCPU-minutes."]}}